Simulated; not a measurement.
{"formula": "HgSnSe", "space_group": "P3m1", "property": "surface energy and work function", "of": {"face": "(0 0 0 1)", "terminations": ["half a plane of Hg, with Sn at 1.87 Å beneath it as cut", "half a plane of Hg, with Se at 2.03 Å beneath it as cut"]}, "method": {"name": "r²SCAN+rVV10 on a slab", "program": "dft", "known_error": "In our r²SCAN tests, work functions were 0.2 eV too low on average and up to 0.7 (37 faces of 16 crystals), and five elements' mean surface energies within 21% of measurement; compounds' are untested."}, "notes": ["The surface stress is rough: in our test on one face of a metal, it went from 0.8 to 1.9 N/m with the mesh and the thickness.", "The cut leaves half of one plane on each side, and a face that ends in a whole plane can have very different values.", "The cut breaks 9.7 Hg–Se (3.17 Å) and 9.7 Hg–Sn (3.08 Å) bonds per nm², for the two new faces together.", "The slab's two sides differ, so its energy and stress are their means, and any pair of numbers is in the order of the terminations.", "The slab is bare and stoichiometric. A learned potential (PET-OMat) chose its cut and starting positions, from which r²SCAN+rVV10 relaxed it, with its middle held. A reconstruction may have been missed, and no other thickness was tried.", "The values leave out spin–orbit coupling."], "caution": "The crystal's structure or ground state is in some doubt; see the notes after the results.", "values": {"mean_surface_energy_J_per_m2": 0.54, "work_function_eV": [3.37, 5.37], "mean_tensile_surface_stress_averaged_over_directions_N_per_m": 1.4, "outer_atoms_move_out_from_slab_middle_A": [{"Hg": 0.06}, {"Hg": 0.45}]}, "structure": {"cell": {"a": 4.23, "c": 5.324}, "sites": [["Hg", "1a", 0, 0, 0], ["Sn", "1b", "1/3", "2/3", 0.3514], ["Se", "1c", "2/3", "1/3", 0.6195]], "relaxed_in": "r²SCAN+rVV10", "starting_structure": "a calculated one from the Alexandria database", "slab": {"atoms": 18, "thickness_A": 16.0, "surface_cell": {"a": 4.23, "b": 7.33, "gamma": 90.0}}}, "ground_state": {"method": "r²SCAN+rVV10", "program": "dft", "energy_above_hull_meV_per_atom": 82, "magnetic_order": "none"}, "notes_on_the_results": {"notes": ["Another cut of this face gives 0.48 J/m², as the mean of its two sides.", "The remaining notes are on the crystal's structure and ground state.", "Another structure of this formula, one from Alexandria in space group Cmme, lies 39 meV per atom below the crystal.", "The ground state's bands, in r²SCAN+rVV10, touch or overlap only slightly, and that functional can close a real gap.", "Spin–orbit coupling takes the ground state's density of states at the Fermi level from 0.13 to 0.15 per eV per atom."]}, "run_times": {"this_property": ["The learned potential PET-OMat, first guess at the structure, which DFT may not use (3 atoms): 7 s on 4 vCPUs (AMD EPYC).", "The learned potential PET-OMat, screening and relaxations of candidate slabs, 3 runs (at most 112 atoms): from 38 s (1 face) to 3.4 min (13 faces) on 16 vCPUs, summing to 4.8 min.", "r²SCAN+rVV10 relaxation in a fixed cell, 6 runs (cell with vacuum): from 18 s (9 atoms, 81 k-points, 5 steps) to 2.5 min (21 atoms, 36 k-points, 10 steps) on 16 vCPUs, summing to 7.2 min.", "r²SCAN+rVV10 single point, 7 runs: from 33 s (12 atoms, 143 k-points, cell with vacuum) to 1.8 min (24 atoms, 77 k-points, cell with vacuum) on 16 vCPUs (Intel Xeon), summing to 7.8 min.", "r²SCAN+rVV10 single point, 4 runs: from 20 s (9 atoms, 169 k-points, cell with vacuum) to 2.1 min (3 atoms, 2,418 k-points) on 4 vCPUs (Intel Xeon), summing to 4.4 min.", "r²SCAN+rVV10 single point with band energies, 3 runs (cell with vacuum): from 73 s (21 atoms, 78 k-points, bands at 21 k-points) to 3.5 min (24 atoms, 77 k-points, bands at 22 k-points) on 16 vCPUs, summing to 7.1 min.", "Together these used 7.5 vCPU-hours.", "These runs were for 6 cuts of its faces together."]}}